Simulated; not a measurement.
{"formula": "Ti6ZnSn", "space_group": "P-6m2", "property": "optical response and colour of a metal", "method": {"name": "r²SCAN", "program": "dft", "known_error": "In our tests on 21 metals, its reflectance near 633 nm missed the measured one by 4 percentage points in the median, but by 19 to 28 in copper, TiN and AuAl₂, and in an earlier test by 38 in VN."}, "notes": ["The spectrum is that of independent particles, without local fields or spin–orbit coupling. The free electrons' damping isn't calculated, but taken as 0.1 eV. The transitions between bands are smeared by 0.1 eV, and their lifetimes, which would smooth peaks and dips, are left out.", "A reflectance is a flat surface's at normal incidence, and the colour is that of its mirror reflection in daylight. They and ε are means over polarisations. The film is free-standing and has that mean ε, and the sunlight is AM1.5G. The sphere is far smaller than the wavelength, and a value for a range is a mean over photon energy.", "These are the figures of the magnetic order that is given, and can change much with that order. The plasma energy and colour can be far off if the moments are false.", "The lowest plasmon is taken as the first energy at which ε₁ rises through zero with an ε₂ under 2, or under 5 if that zero is sharp. The strongest peak of energy loss can lie far higher. Over 8 eV ε₁ often grazes zero, so the plasmon can be many eV wide, and another zero could have counted. Its energy hasn't been tested against measurement."], "caution": "The crystal's structure or ground state is in some doubt; see the notes after the results.", "values": {"unscreened_plasma_energy_of_free_electrons_eV": 1.7, "least_unscreened_plasma_energy_over_polarisations_eV": 1.5, "polarisation_of_plasmon_and_onset": "along c", "lowest_plasmon_eV": 15.86, "interband_onset_eV": null, "reflectance_percent": {"450 nm": 52, "550 nm": 55, "633 nm": 58, "650 nm": 57}, "permittivity_at_633_nm": {"ε1": -1.3, "ε2": 24}, "interband_ε2": {"0.5 eV": 83, "0.75 eV": 61, "1 eV": 48, "1.25 eV": 36, "1.5 eV": 25, "2 eV": 24, "3 eV": 14, "5 eV": 7.6}, "plasmonic_quality_−ε1/ε2_at_633_nm": 0.05, "colour_CIELAB": {"L*": 79, "a*": 1, "b*": 4, "C*": 4}, "sunlight_absorbed_by_an_opaque_piece_percent": 41, "daylight_through_a_10_nm_film_percent": 23, "width_of_hyperbolic_range_eV": 0.0, "absorption_of_a_small_sphere_in_water_um2_per_um3": {"400 to 700 nm": 15, "700 to 1350 nm": 4.8}, "mean_interband_ε2_from_800_to_2500_nm": 49}, "structure": {"cell": {"a": 5.79, "c": 4.725}, "sites": [["Ti", "3j", 0.4999, 0.5001, 0], ["Ti", "3k", 0.8354, 0.1646, 0.5], ["Zn", "1a", 0, 0, 0], ["Sn", "1d", "1/3", "2/3", 0.5]], "relaxed_in": "r²SCAN", "starting_structure": "a calculated one from the Alexandria database"}, "ground_state": {"method": "r²SCAN", "program": "dft", "energy_above_hull_meV_per_atom": 30, "magnetic_order": "ferrimagnetic", "kind_of_order_is_decided_in_this_method": false}, "notes_on_the_results": {"notes": ["The free electrons' plasma energy is 1.70 eV (1.5 across c and 2.0 along c). The plasmon is given for light polarised along c, where the crystal conducts best. That polarisation's ε₁ first rises through zero at 0.28 eV, but with an ε₂ of 120 that is too damped to count as a plasmon. The lowest zero that is sharp, or has little loss, is the plasmon at 15.86 eV.", "Up to 8 eV, the mean ε₂ of the transitions between bands has a local peak of 7.7 at 6.5 eV. For light polarised along c, the ε₂ of the transitions between bands is already over 1 at 0.3 eV, the lowest energy that is looked at, so no onset is given. A clear window, in which it stays under 1 just above the plasmon, is looked for only where the plasmon lies under 5 eV.", "The absorption of a small sphere of it in water has no strong, clear peak between 0.5 and 5 eV, but rises to 60 μm² per μm³ by 5 eV. The sphere's plasmon needs ε₁ near −3.5 and a small ε₂.", "From 4.63 eV to 5.10 eV, ε₁ is negative for one polarisation and positive for another, and that is the widest of several such stretches. But to count as hyperbolic it has to be larger in size than ε₂ in both, and no such range is 0.05 eV wide. Within that stretch it comes nearest at 4.76 eV, where ε is −1.6 + 7.1i across c and 0.66 + 7.9i along c.", "The remaining notes are on the crystal's structure and ground state.", "DFT often gives a metal weak moments that the real one lacks, so this one's may not be real."]}, "run_times": {"this_property": ["r²SCAN single point with independent-particle optics (8 atoms, 1,100 k-points, 121 bands, k·p interpolation between the k-points, spin-polarised): 4.3 min on 4 vCPUs (Intel Xeon)."]}}